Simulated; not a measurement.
{"material": "amorphous SiO₂/largely crystalline HfO₂ with an oxide layer of Sr, at 10.9×10¹⁴ cations/cm²", "family": "thinner and thicker dipole layers between amorphous silica and largely crystalline hafnia", "design": {"dopant": "Sr", "codopant": null, "share": 50, "cations": 12}, "added_cations_1e14_per_cm2": {"Sr": 10.88}, "method": "Learned potentials made this structure. NEP89 quenched the two films, and PET-MAD relaxed them, and then, with every mass set to 25 u, melted the middle of the stack at 5000 K, held it at 3200 K for 4.5 ps, cooled it to 1400 K in 9 ps and then to 100 K, and relaxed it. r²SCAN at 500 eV (PAW, Γ point, dipole correction) then relaxed it for up to 12 steps, towards 0.12 eV/Å. Atoms tagged 0 stayed where the potentials put them, and those tagged 2 moved as one body. The undoped stacks' and crystalline oxides' values were calculated beforehand in the DFT code, with the same PAW files. A threshold shift is the vacuum step of a blank, which is the same stack with a layer of HfO₂, less this stack's. The blank's layer has as many cations as this one. What HSE06 adds to the blank is taken from a blank with eight. No cell was tested for whether bonds still join the silica to the hafnia.", "check_against_measurements": "At this dose the method failed its check. With La, Al and Y, mean shifts from the blank were 0.37 V off, where predicting no shift gives 0.29, though the three came out in the measured order. From the stack with no layer, which wasn't the check's zero, they were 0.20 V off. The measured values were interpolated or scaled from other doses, and the other elements and quantities are unchecked at this one. Measured with Sr alone, in other stacks: the most negative of five caps of unknown dose (Kirsch et al., Applied Physics Letters, 2008), whose shifts were 0.25 to 0.6 V in size (Sivasubramani et al., VLSI Symposium 2007).", "limits": "There is no silicon channel, gate metal or fixed charge, and the layer was put at the interface by hand. The potentials have no explicit long-range electrostatics. PET-MAD's energies favour large dipoles more than r²SCAN's do, so it probably exaggerates differences between layers. The slab's free faces can set its gap. The melt's height is fixed by an assumed volume for each oxide, which the added thickness mostly repeats.", "note": "This is one small glass. Its step scatters from glass to glass by 0.6 to 1.2 V, depending on the layer, so only the mean of many is a prediction. A state's shares are as the DFT code divides it among the atoms, and another division would give other shares.", "zero_of_the_shifts": "The blank only adds HfO₂ to HfO₂, which should shift nothing, yet its vacuum step lies 0.41 ± 0.05 V from that of the stack with no layer, for an unknown cause. So the zero of these shifts is unsure by about that much, and those from the blank were mostly more negative than the measured ones.", "threshold_shift_of_all_cells_V": {"mean": -1.608, "standard_error": 0.092, "cells": 128, "mean_from_the_stack_with_no_layer": -1.198}, "r2SCAN": {"vacuum_step_hafnia_less_silica_eV": 0.454, "slab_gap_eV": 3.593, "highest_filled_state_shares": {"O": 0.96, "Si": 0.0, "Hf": 0.02, "Sr": 0.02}, "lowest_empty_state_shares": {"O": 0.65, "Si": 0.32, "Hf": 0.0, "Sr": 0.04}, "threshold_shift_V": -1.198, "largest_force_left_eV_per_angstrom": 0.133, "dopants": {"Sr": {"effective_coordination_number": 5.08, "oxygen_bond_angstrom": 2.495, "share_of_its_oxygens_on_Si": 0.35, "share_of_its_oxygens_on_Hf": 0.7}}, "Si_O_Si_bridges": 43, "oxygens_on_one_Si": 10, "O_O_bonds": 0}, "structure_from_the_learned_potentials": {"cell_angstrom": [10.5, 10.5, 30.0], "elements": "O O O Si O Si O Si O O O Si Si O Si O Si O O Si O O O Si Si O O O Si Si O Si O Si O Si O Si O Si O O Si O Si O O O O Si O O O O O O O O O O Si O Si O Si O O O O O Si O Hf Hf O Hf O O O O O O Hf O Hf Hf O Hf O Hf O O O O O Hf Hf Hf O O Hf O Hf O O O O Hf Hf O O O Hf O O O Hf O O Hf O O O Hf O O O O O O Hf O Hf O O O Hf O O Hf O O Hf O O Sr Sr O Sr Sr Sr Sr Sr O O O Sr O O O Sr Sr Sr O O O O Sr", "tags": "111010011010001111101001000000111001010101100100101101010011110010001110222112122122121111221112111212121121212122121122212221212111212212121221111111111111111111111111", "positions_angstrom": [[2.622, 5.801, 9.85], [5.282, 2.631, 10.93], [4.424, 0.393, 9.664], [3.048, 6.274, 8.365], [5.959, 6.179, 9.922], [3.704, 4.766, 5.9], [3.866, 1.414, 7.41], [4.958, 1.062, 11.031], [0.005, 8.134, 11.962], [5.513, 8.206, 5.285], [8.37, 6.329, 11.244], [8.765, 9.824, 6.218], [5.03, 0.634, 8.227], [2.208, 0.648, 5.461], [2.266, 0.111, 12.016], [5.818, 8.346, 12.142], [5.69, 7.405, 8.887], [8.155, 8.975, 11.309], [6.321, 0.279, 11.382], [8.962, 6.721, 6.409], [1.921, 10.211, 10.415], [8.94, 5.704, 7.689], [10.147, 10.12, 5.373], [2.491, 4.608, 11.017], [7.987, 1.631, 8.204], [7.657, 6.452, 5.438], [0.04, 3.918, 8.846], [5.44, 9.821, 7.336], [5.764, 9.775, 5.728], [8.961, 4.293, 8.485], [1.457, 1.131, 12.924], [6.596, 9.202, 11.084], [8.401, 1.552, 9.814], [3.611, 1.467, 5.81], [2.461, 5.691, 5.297], [2.287, 9.048, 14.51], [8.666, 0.412, 7.408], [9.007, 1.671, 11.375], [1.766, 6.825, 7.544], [0.905, 10.275, 9.086], [6.324, 6.992, 7.482], [7.925, 4.363, 9.698], [5.258, 3.684, 12.179], [6.371, 1.542, 8.277], [6.106, 6.777, 5.877], [9.865, 0.297, 11.65], [8.414, 3.063, 7.555], [5.112, 5.533, 5.474], [0.639, 1.381, 8.984], [1.471, 6.856, 5.935], [6.256, 8.755, 9.549], [10.212, 9.252, 9.579], [4.819, 0.511, 5.133], [5.204, 2.989, 13.592], [8.879, 8.308, 6.814], [2.706, 7.45, 14.607], [3.632, 4.993, 7.52], [3.628, 3.132, 5.487], [1.364, 5.234, 11.933], [10.203, 2.784, 11.139], [9.737, 9.268, 11.197], [3.79, 0.774, 12.086], [1.202, 9.896, 5.88], [1.726, 8.403, 5.4], [7.208, 5.428, 10.695], [1.096, 9.805, 7.484], [4.09, 7.516, 8.563], [7.354, 10.024, 5.401], [6.486, 4.721, 11.969], [2.147, 3.216, 10.26], [0.643, 2.752, 9.837], [10.402, 6.494, 5.667], [4.085, 9.386, 24.433], [9.342, 9.381, 24.445], [5.232, 0.633, 24.867], [4.163, 6.12, 15.667], [1.527, 2.51, 18.888], [0.305, 2.381, 23.048], [2.679, 4.761, 15.5], [5.557, 5.885, 23.048], [5.228, 4.136, 24.862], [6.685, 9.515, 19.053], [4.081, 5.882, 24.432], [8.088, 2.381, 22.862], [4.906, 4.22, 18.244], [1.423, 0.633, 23.33], [6.792, 4.077, 21.279], [2.97, 5.475, 20.645], [0.727, 9.165, 14.983], [7.489, 5.929, 20.572], [0.308, 9.383, 23.05], [8.083, 5.884, 22.861], [1.271, 0.879, 21.268], [4.118, 7.531, 17.078], [0.839, 7.698, 17.596], [1.418, 7.632, 23.326], [9.829, 8.111, 16.17], [2.483, 2.212, 20.58], [6.683, 7.752, 21.262], [2.792, 0.638, 24.806], [1.768, 3.688, 17.23], [10.485, 7.627, 24.86], [7.399, 0.923, 17.897], [5.227, 7.633, 24.863], [5.974, 0.269, 16.722], [6.662, 0.607, 21.276], [8.046, 0.633, 24.823], [2.705, 7.599, 18.523], [4.082, 2.382, 24.435], [6.374, 5.554, 19.014], [2.83, 5.879, 22.843], [1.086, 2.482, 15.845], [1.419, 4.131, 23.328], [2.836, 9.394, 22.845], [8.776, 0.508, 19.478], [5.563, 9.386, 23.053], [5.778, 2.344, 20.727], [1.553, 4.012, 21.233], [2.788, 4.134, 24.801], [9.34, 2.378, 24.445], [0.303, 5.88, 23.045], [1.388, 6.619, 20.032], [8.042, 7.634, 24.818], [6.673, 4.134, 23.344], [10.484, 4.13, 24.862], [9.06, 4.948, 19.75], [2.835, 2.381, 22.844], [8.72, 7.044, 17.544], [2.788, 7.635, 24.795], [6.402, 2.53, 18.814], [7.995, 9.396, 20.501], [4.208, 3.8, 20.385], [9.337, 5.879, 24.444], [4.189, 1.222, 20.225], [8.041, 4.132, 24.818], [8.092, 9.391, 22.862], [10.185, 6.453, 18.906], [10.489, 0.63, 24.865], [3.925, 7.108, 20.19], [6.677, 0.634, 23.347], [3.119, 5.216, 18.454], [5.562, 2.383, 23.054], [6.672, 7.634, 23.345], [3.787, 2.875, 17.251], [3.873, 4.572, 11.872], [7.608, 7.179, 13.38], [4.555, 9.336, 20.766], [8.492, 9.521, 15.928], [9.758, 2.535, 20.603], [0.039, 6.539, 10.278], [6.504, 8.19, 17.135], [3.902, 7.18, 12.414], [3.658, 0.468, 17.454], [0.203, 4.917, 17.566], [8.998, 7.654, 20.166], [3.156, 10.218, 15.179], [0.897, 5.727, 14.212], [5.393, 6.64, 14.278], [8.189, 2.072, 16.502], [9.385, 6.68, 14.912], [10.164, 0.946, 14.671], [8.192, 4.574, 17.153], [6.729, 1.372, 14.607], [8.246, 1.929, 12.744], [2.457, 9.192, 12.821], [2.922, 9.403, 18.987], [5.609, 4.987, 16.56], [3.039, 2.212, 14.456]]}, "structure_after_r2SCAN": {"cell_angstrom": [10.5, 10.5, 30.0], "elements": "O O O Si O Si O Si O O O Si Si O Si O Si O O Si O O O Si Si O O O Si Si O Si O Si O Si O Si O Si O O Si O Si O O O O Si O O O O O O O O O O Si O Si O Si O O O O O Si O Hf Hf O Hf O O O O O O Hf O Hf Hf O Hf O Hf O O O O O Hf Hf Hf O O Hf O Hf O O O O Hf Hf O O O Hf O O O Hf O O Hf O O O Hf O O O O O O Hf O Hf O O O Hf O O Hf O O Hf O O Sr Sr O Sr Sr Sr Sr Sr O O O Sr O O O Sr Sr Sr O O O O Sr", "tags": "111010011010001111101001000000111001010101100100101101010011110010001110222112122122121111221112111212121121212122121122212221212111212212121221111111111111111111111111", "positions_angstrom": [[2.567, 5.802, 9.829], [5.236, 2.541, 10.931], [4.432, 0.326, 9.651], [3.048, 6.274, 8.365], [5.925, 6.089, 9.86], [3.704, 4.766, 5.9], [3.866, 1.414, 7.41], [4.918, 0.972, 11.05], [0.067, 8.142, 11.802], [5.513, 8.206, 5.285], [8.281, 6.317, 11.248], [8.765, 9.824, 6.218], [5.03, 0.634, 8.227], [2.208, 0.648, 5.461], [2.175, 0.115, 12.01], [5.714, 8.195, 12.097], [5.686, 7.373, 8.897], [8.124, 8.93, 11.402], [6.264, 0.178, 11.449], [8.962, 6.721, 6.409], [1.86, 10.217, 10.391], [8.94, 5.704, 7.689], [10.147, 10.12, 5.373], [2.461, 4.587, 10.981], [7.987, 1.631, 8.204], [7.657, 6.452, 5.438], [0.04, 3.918, 8.846], [5.44, 9.821, 7.336], [5.764, 9.775, 5.728], [8.961, 4.293, 8.485], [1.408, 1.218, 12.843], [6.563, 9.098, 11.136], [8.39, 1.531, 9.799], [3.611, 1.467, 5.81], [2.461, 5.691, 5.297], [2.026, 8.977, 14.508], [8.666, 0.412, 7.408], [8.985, 1.674, 11.353], [1.766, 6.825, 7.544], [0.846, 10.286, 9.073], [6.324, 6.992, 7.482], [7.934, 4.337, 9.696], [5.186, 3.651, 12.136], [6.371, 1.542, 8.277], [6.106, 6.777, 5.877], [9.791, 0.282, 11.675], [8.414, 3.063, 7.555], [5.112, 5.533, 5.474], [0.614, 1.392, 8.929], [1.471, 6.856, 5.935], [6.3, 8.696, 9.564], [10.09, 9.338, 9.528], [4.819, 0.511, 5.133], [5.087, 2.979, 13.553], [8.879, 8.308, 6.814], [2.417, 7.368, 14.571], [3.632, 4.993, 7.52], [3.628, 3.132, 5.487], [1.342, 5.187, 11.923], [10.193, 2.766, 11.106], [9.684, 9.262, 11.166], [3.745, 0.658, 12.081], [1.202, 9.896, 5.88], [1.726, 8.403, 5.4], [7.165, 5.38, 10.671], [1.096, 9.805, 7.484], [4.09, 7.516, 8.563], [7.354, 10.024, 5.401], [6.468, 4.628, 11.93], [2.144, 3.195, 10.214], [0.638, 2.737, 9.814], [10.402, 6.494, 5.667], [3.997, 9.147, 24.292], [9.254, 9.142, 24.304], [5.144, 0.394, 24.726], [3.914, 6.035, 15.563], [1.433, 2.269, 18.763], [0.218, 2.142, 22.908], [2.54, 4.632, 15.455], [5.469, 5.646, 22.907], [5.14, 3.897, 24.722], [6.52, 9.328, 18.883], [3.993, 5.644, 24.292], [8.0, 2.143, 22.721], [4.794, 3.953, 18.079], [1.335, 0.394, 23.19], [6.714, 3.824, 21.148], [2.888, 5.24, 20.494], [0.464, 9.136, 14.944], [7.423, 5.676, 20.529], [0.221, 9.144, 22.909], [7.995, 5.646, 22.721], [1.198, 0.645, 21.124], [3.939, 7.454, 16.988], [0.693, 7.472, 17.479], [1.33, 7.393, 23.186], [9.703, 7.946, 16.155], [2.419, 1.972, 20.449], [6.561, 7.505, 21.11], [2.704, 0.399, 24.665], [1.661, 3.507, 17.179], [10.397, 7.389, 24.72], [7.511, 0.366, 17.498], [5.14, 7.395, 24.723], [5.925, 0.17, 16.384], [6.581, 0.363, 21.128], [7.958, 0.395, 24.683], [2.545, 7.459, 18.446], [3.994, 2.144, 24.294], [6.304, 5.318, 18.946], [2.743, 5.641, 22.703], [0.912, 2.526, 15.653], [1.331, 3.892, 23.187], [2.749, 9.155, 22.704], [8.694, 0.227, 19.34], [5.475, 9.147, 22.913], [5.75, 2.113, 20.483], [1.493, 3.781, 21.086], [2.7, 3.896, 24.66], [9.252, 2.14, 24.304], [0.215, 5.641, 22.904], [1.282, 6.394, 19.91], [7.955, 7.395, 24.678], [6.585, 3.895, 23.203], [10.397, 3.891, 24.722], [8.989, 4.689, 19.687], [2.747, 2.142, 22.704], [8.637, 6.638, 17.346], [2.701, 7.396, 24.655], [6.305, 2.395, 18.596], [7.834, 9.214, 20.358], [4.15, 3.578, 20.21], [9.249, 5.64, 24.303], [4.128, 0.999, 20.05], [7.954, 3.894, 24.677], [8.004, 9.152, 22.722], [10.067, 6.201, 18.805], [10.401, 0.392, 24.724], [3.826, 6.898, 20.013], [6.589, 0.396, 23.207], [2.993, 4.963, 18.326], [5.474, 2.145, 22.914], [6.584, 7.396, 23.204], [3.686, 2.641, 17.048], [3.872, 4.574, 11.749], [7.262, 6.813, 13.424], [4.408, 9.129, 20.688], [8.476, 9.456, 16.417], [9.694, 2.209, 20.507], [-0.038, 6.465, 10.307], [6.315, 7.351, 17.604], [3.608, 7.209, 12.348], [3.793, 0.182, 17.415], [0.074, 4.672, 17.484], [8.81, 7.418, 19.949], [2.892, 10.123, 15.217], [0.63, 5.357, 14.252], [5.004, 6.335, 14.022], [8.198, 1.819, 16.269], [9.258, 6.739, 14.688], [10.064, 0.94, 14.64], [8.117, 4.082, 17.304], [6.605, 1.346, 14.423], [8.196, 2.008, 12.681], [2.265, 9.211, 12.841], [2.729, 9.242, 18.939], [5.428, 4.988, 16.5], [2.996, 2.097, 14.515]]}, "run_times": ["melt and quench of 2 cells with the learned potential PET-MAD, 64 runs (168 atoms): 3,206 to 5,577 s each on 4 vCPUs (AMD EPYC, Intel Xeon).", "r²SCAN relaxation, 128 runs (168 atoms): 98 to 1,326 s each on 16 vCPUs (AMD EPYC, Intel Xeon).", "HSE06 single point, 4 runs (168 atoms): 426 to 1,154 s each on 16 vCPUs (AMD EPYC, Intel Xeon)."]}